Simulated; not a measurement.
{"formula": "Al5C3N", "space_group": "P6_3mc", "property": "band gap", "method": {"name": "HSE06, without phonons or spin–orbit coupling, but for the values that name the coupling", "program": "dft", "known_error": "In our tests on 150 semiconductors to which it gave 1 to 4 eV, HSE06 missed the measured gap by 0.3 eV on average, and was up to about 1 eV too narrow in ionic ones."}, "notes": ["The remaining notes are on the crystal's structure and ground state.", "A real form can lie above another if it is made at high pressure or temperature. DFT can also misrank two forms, as r²SCAN puts rutile above anatase, and hcp Co above bcc."], "caution": "The crystal's structure or ground state is in some doubt; see the notes after the results.", "structure": {"cell": {"a": 3.289, "c": 21.682}, "sites": [["Al", "2a", 0, 0, 0], ["Al", "2a", 0, 0, 0.1883], ["Al", "2b", "1/3", "2/3", 0.0846], ["Al", "2b", "1/3", "2/3", 0.3028], ["Al", "2b", "1/3", "2/3", 0.8946], ["C", "2a", 0, 0, 0.0985], ["C", "2a", 0, 0, 0.3455], ["C", "2b", "1/3", "2/3", 0.9817], ["N", "2b", "1/3", "2/3", 0.218]], "relaxed_in": "r²SCAN", "starting_structure": "a measured one from the Crystallography Open Database"}, "values": {"band_gap_eV": 1.62, "gap_type": "indirect", "valence_top_at": "Γ", "conduction_bottom_at": "M", "least_direct_gap_eV": 2.45, "least_direct_gap_at": "M", "band_gap_with_spin_orbit_eV": 1.62}, "measured": ["Measured on Al5C3N (alloy, P63/mmc): band gap 2.2 eV."], "ground_state": {"method": "r²SCAN", "program": "dft", "energy_above_hull_meV_per_atom": 54, "band_gap_eV": 1.15, "magnetic_order": "none"}, "notes_on_the_results": {"notes": ["Spin–orbit coupling doesn't change the gap in r²SCAN on this structure, and so is taken not to change HSE06's.", "The remaining notes are on the crystal's structure and ground state.", "Another structure of this formula, one from the Materials Project in space group P6_3/mmc, lies 8 meV per atom below the crystal."]}, "run_times": {"this_property": ["HSE06 single point (18 atoms, 128 k-points): 35 s on 16 vCPUs (Intel Xeon).", "r²SCAN+SOC single point with band energies (18 atoms, 98 k-points, with a search for the band edges): 51 s on 16 vCPUs (AMD EPYC).", "Together these used 23 vCPU-minutes.", "Of these, the runs added for a study of the band edges with spin–orbit coupling used 14 vCPU-minutes."]}}